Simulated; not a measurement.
{"formula": "SrAuBi", "space_group": "P6_3mc", "property": "relaxed structure and formation energy", "method": {"name": "r²SCAN+rVV10", "program": "dft"}, "notes": ["The values with spin–orbit coupling rest on a further run, with no atom moved. All the others leave it out. In our tests on four compounds of Pb, formation energies lay 0.12 eV per atom below measured enthalpies on average without the coupling, and 0.03 below with it.", "The hull is built from a list of measured and predicted phases of these elements, in the same method. Most of those were relaxed by a learned potential and then loosely by DFT, which in a few left the potential's cell as it was.", "In our tests the cohesive energies of 22 transition metals missed by 0.4 eV per atom on average, and a compound carries its elements' errors in proportion.", "Without spin–orbit coupling, which lowers free atoms of Tl, Pb, Bi and Po, the cohesive energy is too high.", "The states at the Fermi level are averaged over about 0.1 eV.", "The formation energy is relative to fcc Sr (ferromagnetic in r²SCAN+rVV10, unlike the real metal; the moments lower that metal by about 8 meV per Sr atom), fcc Au and rhombohedral Bi."], "values": {"formation_energy_eV_per_atom": -0.831, "energy_above_hull_meV_per_atom": 0, "cohesive_energy_eV_per_atom": 3.6, "band_gap_eV": 0.0, "states_at_fermi_level_per_eV_per_atom": 0.03, "unenhanced_sommerfeld_coefficient_mJ_per_K2_per_mol_of_atoms": 0.08, "density_g_per_cm3": 9.37, "volume_Å3_per_atom": 29.14, "magnetic_order": "none", "formation_energy_with_spin_orbit_eV_per_atom": -0.811, "band_gap_with_spin_orbit_eV": 0.0, "states_at_fermi_level_with_spin_orbit_per_eV_per_atom": 0.03, "dimensions_of_bonding": 3, "is_polar": true, "nearest_neighbours_Å": {"Au–Bi": 2.8, "Sr–Au": 3.42}, "neighbours": {"Sr": "6 Au (3 at 3.42 and 3 at 3.65 Å) and 6 Bi (3 at 3.48 and 3 at 3.58 Å)", "Au": "3 Bi at 2.80 Å and 6 Sr (3 at 3.42 and 3 at 3.65 Å)", "Bi": "3 Au at 2.80 Å and 6 Sr (3 at 3.48 and 3 at 3.58 Å)"}, "lowest_mixture_of_other_formulas": [{"formula": "Sr3Au4Bi2", "space_group": "C2/m", "share_of_atoms": 0.75, "formation_energy_eV_per_atom": -0.777, "structure_is_from": "Alexandria"}, {"formula": "SrBi2", "space_group": "P2_1/m", "share_of_atoms": 0.25, "formation_energy_eV_per_atom": -0.726, "structure_is_by_analogy": true}], "energy_above_that_mixture_meV_per_atom": -67}, "measured": ["Measured on SrBiAu (P63/mmc): volume 28.80 Å³/atom (diffraction)."], "structure": {"cell": {"a": 4.829, "c": 8.66}, "sites": [["Sr", "2a", 0, 0, 0], ["Au", "2b", "1/3", "2/3", 0.2284], ["Bi", "2b", "1/3", "2/3", 0.7601]], "relaxed_in": "r²SCAN+rVV10", "before_relaxation": {"source": "a calculated one from the Alexandria database", "space_group": "P6_3mc", "cell": {"a": 4.899, "c": 8.789}, "sites": [["Sr", "2a", 0, 0, 0], ["Au", "2b", "1/3", "2/3", 0.2201], ["Bi", "2b", "1/3", "2/3", 0.7621]]}}, "notes_on_the_results": {"notes": ["DFT reaches this structure both by itself and after a learned potential has taken the relaxation's first steps. No distortion of lower symmetry was looked for, except any that an order of spins or orbitals brings, so the crystal may be unstable against one.", "Another structure of this formula, in space group P6_3/mmc, lies 1 meV per atom above the crystal, which counts as a tie, and has nearly the same volume.", "No lower state came from starting with parallel spins.", "It has no gap, as the valence and conduction bands overlap, by at least 0.28 eV.", "With spin–orbit coupling it has no gap, as the valence and conduction bands overlap by at least 0.20 eV. Without it there is none, as they overlap by at least 0.28 eV. The two overlaps come from different k-points, so a change in them needn't all be the coupling's."], "on_the_method": {"known_error": "On compounds with a large volume per atom in our tests, it missed measured formation enthalpies by 0.06 eV per atom and volumes by 1.7% on average. Its competing phases and elements may have used any of our builds. Put on one zero, their energies agreed within 0.13 meV per atom in nine of ten, but about one magnetic run in fifty ended in another state."}}, "run_times": {"relaxation_and_ground_state": ["The learned potential PET-MAD, first guess at the structure, which DFT may not use (6 atoms): 16 s on 4 vCPUs (AMD EPYC).", "r²SCAN+rVV10 single point, 8 runs (6 atoms): from 11 s (75 k-points, spin-polarised) to 32 s (600 k-points) on 4 vCPUs (Intel Xeon), summing to 2.8 min.", "r²SCAN+rVV10 relaxation, 3 runs (6 atoms): from 13 s (75 k-points, 4 steps) to 35 s (320 k-points, 5 steps) on 4 vCPUs (Intel Xeon), summing to 79 s.", "r²SCAN+rVV10 single point with band energies, 2 runs (6 atoms, 320 k-points): 6 s (bands at 128 k-points) and 7 s (bands at 349 k-points) on 16 vCPUs (AMD EPYC).", "r²SCAN+rVV10 single point with band energies (6 atoms, 320 k-points, bands at 12 k-points): 20 s on 4 vCPUs (Intel Xeon).", "r²SCAN+rVV10 single point with density of states (6 atoms, 144 k-points, 1,152-point k-mesh for the density of states): 37 s on 4 vCPUs (Intel Xeon).", "r²SCAN+rVV10+SOC single point with density of states (6 atoms, 144 k-points, 1,152-point k-mesh for the density of states): 27 s on 16 vCPUs (AMD EPYC).", "r²SCAN+rVV10+SOC single point with band energies (6 atoms, 144 k-points, bands at 10 k-points): 5 s on 16 vCPUs (AMD EPYC).", "Together these used 33 vCPU-minutes."]}}